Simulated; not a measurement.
{"formula": "CrGeTe6", "space_group": "C2/m", "property": "orbital make-up of the electronic states", "method": {"name": "r²SCAN+rVV10, with Löwdin's projections of the states", "program": "our DFT code", "known_error": "In our tests on 61 crystals, our DFT code and VASP agreed within 0.05 eV on a centre and 1 point on a share nine times in ten, but another choice of orbitals often changes a share by 10 to 60% of itself, and typically moves a centre by 0.1 eV, or by 0.3 for an early metal's d and 0.7 for a metal's p."}, "notes": ["Our DFT code projects the states on free atoms' orbitals, made orthogonal by Löwdin's method, and our own script averages over energy, so counts and shares are approximate.", "A shell's centre is the mean energy of the middle 80% of its filled states, over all its element's atoms, and its marks are the means around their 10% and 90% points. Its count includes its share of the bonds, so a formally empty shell has one too.", "Energies are from the Fermi level, and states are counted down to −17 eV. A shell may have gaps between its marks, so its centre is a mean and needn't be a level. Weight in a distant band can pull a mark far out, and the centre too.", "Densities of states are of both spins, and are converged to about 5%, except beside narrow peaks and in dips. Those at the Fermi level are averaged over about 0.1 eV, so beside a steep edge they take in its tail.", "The rest of the states lies in shells that aren't named, such as most elements' outer s, or in no orbital, as between the atoms. Most metals' empty p shells aren't projected on, so their neighbours' counts and shares take in part of that weight.", "These states are calculated without spin–orbit coupling, which would split Te 5p.", "The remaining notes are on the crystal's structure and ground state.", "r²SCAN+rVV10 can give a metal moments that are too large, or that the real one lacks, and can choose the wrong order."], "caution": "The crystal's structure or ground state is in some doubt; see the notes after the results.", "values": {"filled_shells": {"Cr 3d": {"electrons_per_atom": 4.9, "centre_eV": -2.11, "lower_mark_eV": -4.3, "upper_mark_eV": -0.9}, "Ge 4s": {"electrons_per_atom": 1.7, "centre_eV": -7.88, "lower_mark_eV": -12.0, "upper_mark_eV": -2.1}, "Ge 4p": {"electrons_per_atom": 2.4, "centre_eV": null, "lower_mark_eV": null, "upper_mark_eV": -1.2}, "Te 5s": {"electrons_per_atom": 1.9, "centre_eV": -11.22, "lower_mark_eV": -13.1, "upper_mark_eV": -6.8}, "Te 5p": {"electrons_per_atom": 4.1, "centre_eV": -2.87, "lower_mark_eV": -6.1, "upper_mark_eV": -0.7}}, "states_at_the_fermi_level_per_eV_per_atom": 0.32, "mean_states_per_eV_per_atom_in_ranges_from_the_fermi_level": {"−1.5 to 0 eV": 0.66, "−0.3 to 0 eV": 0.38, "0 to 0.3 eV": 0.28, "0 to 1.5 eV": 0.36}, "shares_at_the_fermi_level_percent": {"Te 5p": 80, "Cr 3d": 8, "Ge 4s": 4, "Ge 4p": 3, "Te 5s": 2, "the rest": 3}, "states_at_the_fermi_level_per_eV_per_atom_of_its_element": {"Cr 3d": 0.21, "Ge 4s": 0.1, "Ge 4p": 0.074, "Te 5s": 0.008, "Te 5p": 0.34}}, "structure": {"cell": {"a": 14.31, "b": 3.926, "c": 17.167, "beta": 100.21}, "sites": [["Cr", "4i", 0.2073, 0, 0.2455], ["Ge", "4i", 0.2389, 0, 0.4047], ["Te", "4i", 0.0883, 0, 0.1066], ["Te", "4i", 0.108, 0, 0.6379], ["Te", "4i", 0.1766, 0, 0.7971], ["Te", "4i", 0.3392, 0, 0.991], ["Te", "4i", 0.3708, 0, 0.5376], ["Te", "4i", 0.4214, 0, 0.7428]], "relaxed_in": "r²SCAN+rVV10", "starting_structure": "a calculated one from the Open Quantum Materials Database"}, "ground_state": {"method": "r²SCAN+rVV10", "program": "our DFT code", "energy_above_hull_meV_per_atom": 128, "magnetic_order": "ferromagnetic", "kind_of_order_is_decided_in_this_method": false}, "notes_on_the_results": {"notes": ["Part of Ge 4p lies far down, among the s bands, which pull its lower mark down to −10.7 eV, and can pull its centre too, which comes out at −3.81 eV, so neither is given as a value.", "Within 1.5 eV of the Fermi level the density of states, per eV and atom and averaged over about 0.1 eV, is highest (1.07) at the lower end of that range. Within 1.5 eV of the Fermi level it is lowest (0.20) at +0.50 eV.", "The remaining notes are on the crystal's structure and ground state.", "The crystal's relaxation moved far from the starting structure.", "The magnetic order is undecided, since the lowest states are too close to rank with confidence."]}, "run_times": {"this_property": ["Our DFT code, r²SCAN+rVV10 single point with density of states (16 atoms, 243 k-points, 1,156-point k-mesh for the density of states, spin-polarised): 5.2 min on 16 vCPUs (AMD EPYC)."]}}